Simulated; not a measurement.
{"material": "amorphous Mg₀.₆Hf₀.₄O₁.₄ on monolayer WS₂", "family": "amorphous insulators on monolayer channels", "design": {"channel": "WS2", "host": "Mg", "guest": "Hf", "share": 0.4, "nitrogen": 0}, "what": "one cell of amorphous Mg₀.₆Hf₀.₄O₁.₄", "formula": "Hf19Mg28O66", "method": "Quenched from the melt with the learned potential PET-MAD, which also gave the vibrations, and relaxed with its cell in r²SCAN (our DFT code). The gap with vibrations is from one snapshot, so its difference from the gap at rest is noisy. A gap is at Γ. It passes over one filled level for every 20 anions, and up to as many empty ones that are spread over fewer than ten atoms. The optical permittivity is from r²SCAN in VASP.", "check_against_measurements": {"summary": "This method failed its check, against 20 barriers for holes by photoemission on MoS₂ and WS₂ of one or more layers. A change of insulator was 1.31 eV off (root mean square), where 0.5 was allowed and predicting no change gives 1.28. The values were 1.0 eV off, and the worst, one each of TiO₂ and ZnO, 2.5 eV. Three changes of channel on silica were 0.95 eV off, against 0.57. Six conduction edges by internal photoemission were from 0.4 eV too low to 1.4 eV too high. These figures are from before hydrogen was tethered to the anions in the melt. The channel's gap, which the barrier for electrons subtracts, is unchecked, as are the density, the permittivity and the bonds.", "properties": {}}, "caveats": ["By our own rule, a cell is partly crystallised if its cations' strongest Bragg peak is over half a perfect crystal's. Glassy ones have 0.15 to 0.4 of it, and some lie between.", "The hybrid's gaps of these glasses can miss those of real films by about 2 eV either way. Silica's is 9.9 eV against a measured 8.9 (Afanas'ev and Stesmans, 2000)."], "quench_ps": 14.1, "partly_crystallised": false, "density_g_cm3": 6.119, "optical_permittivity_zz": 3.487, "gap_ev": {"r2scan": 4.4, "hse06": 5.398, "dielectric_dependent_pbe0": 6.481, "dielectric_dependent_pbe0_with_vibrations": 6.328}, "cations": {"Hf": {"anions_around": 6.105, "median_bond_angstrom": 2.09}, "Mg": {"anions_around": 4.929, "median_bond_angstrom": 2.046}}, "largest_force_left_ev_angstrom": 0.015, "structure_from_learned_potential": {"lattice_angstrom": [[11.175, 0.0, 0.0], [0.0, 11.175, 0.0], [0.0, 0.0, 11.175]], "sites_fractional": [["Mg", 0.9588, 0.6227, 0.3652], ["Hf", 0.9784, 0.2379, 0.8174], ["Mg", 0.6929, 0.2882, 0.0689], ["O", 0.983, 0.7269, 0.0812], ["O", 0.7564, 0.6887, 0.1516], ["O", 0.1787, 0.2777, 0.4478], ["Mg", 0.7864, 0.4213, 0.3092], ["Mg", 0.6183, 0.5867, 0.1852], ["O", 0.0985, 0.746, 0.4105], ["Hf", 0.8753, 0.5851, 0.0596], ["O", 0.8777, 0.9823, 0.4652], ["O", 0.3044, 0.5901, 0.2324], ["Mg", 0.1294, 0.1741, 0.5829], ["Mg", 0.7281, 0.5036, 0.8046], ["Mg", 0.7031, 0.258, 0.8229], ["O", 0.9383, 0.9006, 0.8127], ["O", 0.2494, 0.9176, 0.885], ["O", 0.4334, 0.7405, 0.6591], ["O", 0.2583, 0.5995, 0.7286], ["O", 0.5921, 0.9835, 0.7696], ["O", 0.0014, 0.9473, 0.0454], ["O", 0.2073, 0.8385, 0.6547], ["Mg", 0.6454, 0.0261, 0.1007], ["O", 0.4942, 0.2907, 0.0923], ["O", 0.8155, 0.6241, 0.8999], ["O", 0.7024, 0.931, 0.2511], ["O", 0.3658, 0.3676, 0.3391], ["O", 0.9122, 0.0314, 0.2386], ["Mg", 0.2501, 0.7174, 0.3331], ["Hf", 0.4238, 0.5459, 0.6564], ["O", 0.4796, 0.9336, 0.5399], ["O", 0.2943, 0.8218, 0.1268], ["O", 0.5649, 0.2171, 0.7245], ["Mg", 0.2358, 0.2565, 0.2815], ["Hf", 0.7713, 0.0752, 0.3444], ["O", 0.5331, 0.6941, 0.3043], ["O", 0.3368, 0.8587, 0.3872], ["Mg", 0.0107, 0.3172, 0.388], ["Mg", 0.7972, 0.8637, 0.5628], ["Mg", 0.2942, 0.959, 0.5402], ["Hf", 0.3402, 0.6455, 0.0738], ["Hf", 0.1291, 0.6799, 0.585], ["Mg", 0.3562, 0.257, 0.487], ["O", 0.7817, 0.5872, 0.386], ["O", 0.5158, 0.5693, 0.4987], ["O", 0.1368, 0.9907, 0.2645], ["O", 0.5035, 0.5691, 0.0573], ["Hf", 0.5386, 0.0878, 0.5979], ["O", 0.7431, 0.8246, 0.7312], ["O", 0.3672, 0.143, 0.2459], ["Mg", 0.229, 0.0909, 0.8735], ["Hf", 0.7681, 0.9809, 0.8396], ["O", 0.9789, 0.218, 0.9941], ["O", 0.5155, 0.1967, 0.4466], ["O", 0.2934, 0.4817, 0.9913], ["Hf", 0.1494, 0.5183, 0.8817], ["Hf", 0.6959, 0.5722, 0.5427], ["O", 0.0733, 0.2504, 0.2255], ["Hf", 0.4718, 0.4175, 0.9666], ["Mg", 0.3094, 0.9672, 0.2471], ["O", 0.9016, 0.7958, 0.3098], ["Hf", 0.3016, 0.7684, 0.7947], ["O", 0.705, 0.0958, 0.5276], ["O", 0.665, 0.7682, 0.4974], ["O", 0.0273, 0.4898, 0.0085], ["O", 0.2078, 0.6899, 0.9425], ["O", 0.118, 0.0081, 0.5213], ["Mg", 0.525, 0.1046, 0.8792], ["O", 0.2145, 0.1004, 0.0496], ["Mg", 0.5745, 0.7776, 0.7639], ["O", 0.0445, 0.6211, 0.76], ["Mg", 0.7161, 0.7561, 0.3223], ["Hf", 0.8672, 0.8623, 0.139], ["O", 0.5987, 0.4307, 0.2773], ["Mg", 0.2241, 0.4514, 0.4797], ["Mg", 0.9688, 0.4592, 0.6631], ["O", 0.4332, 0.4347, 0.7978], ["O", 0.6007, 0.5896, 0.715], ["Mg", 0.3867, 0.8984, 0.9982], ["O", 0.0635, 0.5226, 0.5243], ["Hf", 0.4789, 0.765, 0.4702], ["Hf", 0.0568, 0.0962, 0.1261], ["O", 0.9686, 0.7902, 0.6031], ["Hf", 0.0261, 0.9185, 0.3867], ["O", 0.3464, 0.3914, 0.594], ["Hf", 0.8967, 0.7271, 0.7683], ["O", 0.8308, 0.1336, 0.7487], ["O", 0.978, 0.2767, 0.588], ["O", 0.8386, 0.3582, 0.7626], ["O", 0.8323, 0.5867, 0.6607], ["Mg", 0.4435, 0.5272, 0.3387], ["O", 0.6467, 0.3921, 0.923], ["O", 0.0907, 0.3767, 0.7858], ["Mg", 0.0583, 0.9449, 0.6849], ["O", 0.9695, 0.4633, 0.2873], ["O", 0.6901, 0.1401, 0.9519], ["O", 0.4469, 0.7649, 0.9025], ["O", 0.6672, 0.1737, 0.2169], ["Mg", 0.9852, 0.3652, 0.1287], ["O", 0.3442, 0.1301, 0.6129], ["O", 0.7523, 0.9141, 0.0045], ["Hf", 0.8033, 0.2459, 0.577], ["O", 0.7173, 0.3944, 0.5457], ["O", 0.807, 0.4187, 0.1214], ["Hf", 0.5137, 0.2666, 0.2806], ["O", 0.8391, 0.2489, 0.3909], ["O", 0.0992, 0.1164, 0.755], ["O", 0.2908, 0.6245, 0.4887], ["Mg", 0.392, 0.278, 0.73], ["O", 0.4848, 0.0255, 0.0366], ["Mg", 0.1274, 0.8302, 0.0194], ["Mg", 0.3766, 0.1602, 0.0656], ["O", 0.3717, 0.1979, 0.8857]]}, "structure_after_r2scan": {"lattice_angstrom": [[11.351, -0.051, 0.152], [-0.051, 11.016, 0.284], [0.152, 0.284, 11.139]], "sites_fractional": [["Mg", 0.9635, 0.6211, 0.3627], ["Hf", 0.9769, 0.2394, 0.8227], ["Mg", 0.6977, 0.2856, 0.0606], ["O", 0.9851, 0.7258, 0.0881], ["O", 0.7617, 0.6847, 0.1562], ["O", 0.1791, 0.2862, 0.4465], ["Mg", 0.7865, 0.425, 0.2978], ["Mg", 0.6118, 0.6005, 0.1771], ["O", 0.1071, 0.7365, 0.4053], ["Hf", 0.8805, 0.586, 0.0586], ["O", 0.8722, 0.9843, 0.4574], ["O", 0.3059, 0.585, 0.2365], ["Mg", 0.1255, 0.1816, 0.5856], ["Mg", 0.7393, 0.5106, 0.8113], ["Mg", 0.7, 0.2658, 0.8097], ["O", 0.9353, 0.9026, 0.8085], ["O", 0.2433, 0.9153, 0.8812], ["O", 0.4381, 0.7369, 0.6636], ["O", 0.2603, 0.5983, 0.7291], ["O", 0.5891, 0.975, 0.7749], ["O", 0.0091, 0.9496, 0.044], ["O", 0.217, 0.8394, 0.6505], ["Mg", 0.6423, 0.0172, 0.1008], ["O", 0.4905, 0.2898, 0.0891], ["O", 0.8237, 0.6343, 0.8987], ["O", 0.7031, 0.9254, 0.2546], ["O", 0.3711, 0.3719, 0.3394], ["O", 0.8948, 0.05, 0.2102], ["Mg", 0.2556, 0.7294, 0.3146], ["Hf", 0.4255, 0.5431, 0.658], ["O", 0.4808, 0.9334, 0.5367], ["O", 0.2791, 0.8127, 0.1315], ["O", 0.557, 0.2119, 0.7273], ["Mg", 0.2387, 0.271, 0.2806], ["Hf", 0.7696, 0.0749, 0.33], ["O", 0.5322, 0.697, 0.3039], ["O", 0.3378, 0.8678, 0.3817], ["Mg", 0.0125, 0.3224, 0.3854], ["Mg", 0.7452, 0.9006, 0.5578], ["Mg", 0.2943, 0.9657, 0.5323], ["Hf", 0.3331, 0.6378, 0.0704], ["Hf", 0.1402, 0.6781, 0.5846], ["Mg", 0.3569, 0.2608, 0.4873], ["O", 0.7854, 0.5785, 0.3935], ["O", 0.5223, 0.5587, 0.5019], ["O", 0.1196, 0.9835, 0.2787], ["O", 0.4994, 0.5732, 0.0554], ["Hf", 0.5299, 0.0887, 0.6004], ["O", 0.7441, 0.8284, 0.7247], ["O", 0.3614, 0.1496, 0.2516], ["Mg", 0.2199, 0.0887, 0.8838], ["Hf", 0.7658, 0.9792, 0.8378], ["O", 0.9944, 0.218, 0.9978], ["O", 0.518, 0.2026, 0.4483], ["O", 0.2929, 0.4753, 0.9929], ["Hf", 0.1522, 0.513, 0.8776], ["Hf", 0.696, 0.567, 0.5496], ["O", 0.0808, 0.2518, 0.2253], ["Hf", 0.4764, 0.4232, 0.966], ["Mg", 0.2915, 0.9779, 0.2406], ["O", 0.9042, 0.7977, 0.3145], ["Hf", 0.3027, 0.7685, 0.7945], ["O", 0.6972, 0.0802, 0.5282], ["O", 0.6592, 0.7629, 0.4978], ["O", 0.0289, 0.4921, 0.0052], ["O", 0.2029, 0.6851, 0.9405], ["O", 0.1179, 0.0161, 0.5265], ["Mg", 0.5245, 0.1007, 0.8816], ["O", 0.225, 0.0725, 0.0672], ["Mg", 0.5747, 0.7737, 0.7673], ["O", 0.0457, 0.6212, 0.756], ["Mg", 0.7211, 0.7494, 0.3275], ["Hf", 0.8727, 0.8642, 0.1396], ["O", 0.6009, 0.4344, 0.2694], ["Mg", 0.2304, 0.4571, 0.4759], ["Mg", 0.9691, 0.4602, 0.6645], ["O", 0.4283, 0.4272, 0.8001], ["O", 0.6034, 0.5867, 0.7215], ["Mg", 0.3729, 0.9016, 0.0016], ["O", 0.0728, 0.5223, 0.5256], ["Hf", 0.4727, 0.7658, 0.4675], ["Hf", 0.0601, 0.0931, 0.1344], ["O", 0.9932, 0.7992, 0.5948], ["Hf", 0.024, 0.9038, 0.4158], ["O", 0.3434, 0.3911, 0.5959], ["Hf", 0.9002, 0.7329, 0.7518], ["O", 0.8269, 0.1377, 0.7416], ["O", 0.9728, 0.2802, 0.582], ["O", 0.8526, 0.3679, 0.7922], ["O", 0.8355, 0.5897, 0.6572], ["Mg", 0.4494, 0.5305, 0.3422], ["O", 0.6456, 0.3945, 0.9193], ["O", 0.0961, 0.3727, 0.7828], ["Mg", 0.072, 0.9482, 0.6947], ["O", 0.9672, 0.4667, 0.2789], ["O", 0.6893, 0.1389, 0.9459], ["O", 0.4369, 0.7644, 0.9105], ["O", 0.6598, 0.1723, 0.2122], ["Mg", 0.9865, 0.3612, 0.1253], ["O", 0.3445, 0.1275, 0.6128], ["O", 0.7558, 0.9118, 0.0065], ["Hf", 0.8056, 0.2315, 0.5648], ["O", 0.7209, 0.3814, 0.5791], ["O", 0.8121, 0.4117, 0.1147], ["Hf", 0.5127, 0.2694, 0.2774], ["O", 0.8342, 0.2518, 0.3823], ["O", 0.0986, 0.1181, 0.7593], ["O", 0.3073, 0.6323, 0.4885], ["Mg", 0.3868, 0.2726, 0.7338], ["O", 0.4829, 0.0181, 0.0444], ["Mg", 0.1259, 0.8251, 0.0203], ["Mg", 0.3776, 0.1566, 0.0684], ["O", 0.3656, 0.184, 0.8888]]}, "run_times": ["r²SCAN and HSE06 on the channel in our DFT code, 2 runs (3 to 12 atoms): 22 to 28 s each on 16 vCPUs (AMD EPYC, Intel Xeon).", "melt, quench and vibrations of the glass with PET-MAD, 6 runs (113 atoms): 3,678 to 3,972 s each on 4 vCPUs (AMD EPYC).", "r²SCAN relaxation of the glass in our DFT code, 6 runs (113 atoms): 161 to 482 s each on 16 vCPUs (AMD EPYC, Intel Xeon).", "levels of the glass in our DFT code, once with HSE06 and twice with dielectric-dependent PBE0, 6 runs (113 atoms): 420 to 601 s each on 16 vCPUs (AMD EPYC).", "melt and quench of the film with PET-MAD, 16 runs (137 atoms): 1,039 to 3,076 s each on 4 vCPUs (AMD EPYC, Intel Xeon).", "relaxation of the sheet on the film with PET-MAD and D3, 16 runs (173 atoms): 368 to 714 s each on 4 vCPUs (AMD EPYC).", "r²SCAN+rVV10 relaxation of the stack in our DFT code, 16 runs (173 atoms): 63 to 278 s each on 16 vCPUs (AMD EPYC, Intel Xeon)."]}